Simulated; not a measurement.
{"formula": "SmGa2", "space_group": "P6/mmm", "property": "optical response and colour of a metal", "method": {"name": "r²SCAN", "program": "our DFT code", "known_error": "In our tests on 21 metals, its reflectance near 633 nm missed the measured one by 4 percentage points in the median, but by 19 to 28 in copper, TiN and AuAl₂, and in an earlier test by 38 in VN."}, "notes": ["The spectrum is that of independent particles, without local fields or spin–orbit coupling. The free electrons' damping isn't calculated, but taken as 0.1 eV. The transitions between bands are smeared by 0.1 eV, and their lifetimes, which would smooth peaks and dips, are left out.", "A reflectance is a flat surface's at normal incidence, and the colour is that of its mirror reflection in daylight. They and ε are means over polarisations. The film is free-standing and has that mean ε, and the sunlight is AM1.5G. The sphere is far smaller than the wavelength, and a value for a range is a mean over photon energy. The dip is the lowest clear local minimum from 390 to 750 nm, and its place is only rough.", "The 4f electrons of Sm are held in the core, so every transition from or to them is missing.", "The lowest plasmon is taken as the first energy at which ε₁ rises through zero with an ε₂ under 2, or under 5 if that zero is sharp. The strongest peak of energy loss can lie far higher. Over 8 eV ε₁ often grazes zero, so the plasmon can be many eV wide, and another zero could have counted. Its energy hasn't been tested against measurement.", "The remaining notes are on the crystal's structure and ground state.", "Sm is calculated as trivalent, with its 4f electrons held in the core, so their moment and levels are left out. Its PAW file is pslibrary's, regenerated with an added f projector that was set by agreement with VASP."], "structure": {"cell": {"a": 4.213, "c": 4.236}, "sites": [["Sm", "1a", 0, 0, 0], ["Ga", "2d", "1/3", "2/3", 0.5]], "relaxed_in": "r²SCAN", "starting_structure": "a measured one from the Crystallography Open Database"}, "values": {"unscreened_plasma_energy_of_free_electrons_eV": 4.63, "least_unscreened_plasma_energy_over_polarisations_eV": 4.14, "polarisation_of_plasmon_and_onset": "across c", "lowest_plasmon_eV": 13.91, "interband_onset_eV": null, "reflectance_percent": {"450 nm": 44, "550 nm": 46, "633 nm": 39, "650 nm": 43}, "permittivity_at_633_nm": {"ε1": 7.6, "ε2": 8.5}, "dip_in_reflectance": {"wavelength_nm": 620, "reflectance_percent": 38}, "interband_ε2": {"0.5 eV": 8.6, "0.75 eV": 7.4, "1 eV": 8.9, "1.25 eV": 13, "1.5 eV": 19, "2 eV": 9.0, "3 eV": 14, "5 eV": 10}, "colour_CIELAB": {"L*": 73, "a*": -7, "b*": 0, "C*": 7}, "sunlight_absorbed_by_an_opaque_piece_percent": 51, "daylight_through_a_10_nm_film_percent": 28, "width_of_hyperbolic_range_eV": 0.0, "absorption_of_a_small_sphere_in_water_um2_per_um3": {"400 to 700 nm": 13, "700 to 1350 nm": 6.7}, "mean_interband_ε2_from_800_to_2500_nm": 11}, "ground_state": {"method": "r²SCAN", "program": "our DFT code", "energy_above_hull_meV_per_atom": 0, "magnetic_order_without_4f_moments": "none"}, "notes_on_the_results": {"notes": ["The free electrons' plasma energy is 4.63 eV (4.9 across c and 4.1 along c). The plasmon is given for light polarised across c, where the crystal conducts best. That polarisation's ε₁ first rises through zero at 0.96 eV, but with an ε₂ of 11 that is too damped to count as a plasmon. The lowest zero that is sharp, or has little loss, is the plasmon at 13.91 eV.", "Up to 8 eV, the mean ε₂ of the transitions between bands has local peaks of 22 at 1.6 eV, 19 at 2.4 eV and 18 at 3.6 eV. For light polarised across c, the ε₂ of the transitions between bands is already over 1 at 0.3 eV, the lowest energy that is looked at, so no onset is given. A clear window, in which it stays under 1 just above the plasmon, is looked for only where the plasmon lies under 5 eV.", "At 633 nm, depending on the polarisation, it reflects 37% across c and 43% along c, a contrast of 6 points.", "Between 0.5 and 5 eV, a small sphere of it in water absorbs with its most prominent peak at 1.92 eV, where its cross-section for each volume is 14 μm² per μm³ and ε is −0.89 + 9.3i for the polarisation that absorbs most. By 5 eV that cross-section has risen further, to 54. The sphere's plasmon needs ε₁ near −3.5 and a small ε₂.", "From 3.61 eV to 4.13 eV, ε₁ is negative for one polarisation and positive for another, and that is the widest of several such stretches. But to count as hyperbolic it has to be larger in size than ε₂ in both, and no such range is 0.05 eV wide. Within that stretch it comes nearest at 4.03 eV, where ε is −2.6 + 15i across c and 2.5 + 13i along c."]}, "run_times": {"this_property": ["Our DFT code, r²SCAN single point with independent-particle optics (3 atoms, 10×10×10 k-mesh, 25 empty bands): 4.0 min on 4 vCPUs (AMD EPYC)."]}}